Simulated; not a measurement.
{"step": "Ru(C6H6)(tmm)* → Ru(C6H6)* + tmm*", "abbreviations": {"tmm": "trimethylenemethane, C4H6", "C6H6": "benzene, C6H6"}, "face": "Ru(0001)", "about": "Part of a network of reactions for the thermal atomic layer deposition of Ru on itself. The slab was cut from the crystal at rev-vdW-DF2's lattice (a = 2.711, c = 4.276 Å), and is 6.4 Å thick, with its lowest 50% of atoms held. In rev-vdW-DF2's tests of this slab with Cl, CO and an adatom, a finer k-mesh than the energies' moved an energy of adsorption by up to 0.01 eV (0.5%), a wider cell (where the site was the same) by 0.01 eV (0.6%), and more held layers by 0.07 eV (3.3%), where the percentages are of those energies' mean size.", "method": "Plane-wave PAW DFT in our DFT code. rev-vdW-DF2 made the structures and vibrations, from starts that learned potentials proposed, and r²SCAN+rVV10, optB88-vdW and RPBE are single points on those structures. optB88-vdW is close kin to rev-vdW-DF2, so their agreement shows little, and RPBE has no dispersion, so it binds large fragments too weakly. A star marks what is adsorbed. Each fragment is alone in its cell on a clean face, where a film that grows is crowded and rough. Energies are electronic, with no zero-point energy unless they say so. The slab is Ru100, with its lowest 50 atoms held, in a cell of 1.59 nm² by 25 Å, with a dipole correction. Its k-mesh is 2×2 shifted for structures and 3×3 shifted for energies, which are extrapolated from a Gaussian smearing of 0.2 eV. Each energy had a search for lower electronic states. rev-vdW-DF2's also tested for a magnet, and the other methods have spin only where it found one. Wavenumbers are with the slab held still, so by the reduced mass the stretch of a bond to one of its atoms is too low, by up to about half where that atom is much the lighter. Reactants and products are each at their lowest found, and apart, from runs that aren't among those timed here. For a metal complex that any cycle doses, a whole silane, H2, O2, O3 and N2O, that is only among the forms in which it lands from the gas. Free molecules and solids were relaxed in rev-vdW-DF2 too, in cells and meshes of their own, and each method has one cutoff for them and the slab. Atoms count as bonded within 1.22 times the sum of their covalent radii plus 0.1 Å, and hollows of different stacking aren't told apart.", "search": "The learned potential PET-MAD began 64 scans, and refined the lowest. Another learned potential climbed from 32 copies of the lowest tops. DFT tried 3 of the lowest paths, and a lower one may exist. Moves between sites and conformers are taken to be faster than the step. One calculator jumped between all these structures, which is the likely cause of any warning on its trajectory's energy.", "known_errors": ["Against 15 barriers of small molecules on Ru, Rh, Ir and NiAl, derived from measurements (three are those of functionals that match molecular beams, one of them RPBE), the mean absolute error was 0.41 eV (46% of the mean size) in rev-vdW-DF2, 0.50 (55%) in r²SCAN+rVV10, 0.35 (39%) in optB88-vdW and 0.16 (18%) in RPBE. On average rev-vdW-DF2 put the 7 from the gas 0.56 eV (77%) too low, the 5 splittings on the surface 0.29 eV (31%) too low and the 3 recombinations 0.28 eV (22%) too high. In rev-vdW-DF2, 29 differences between them of over 0.2 eV (0.87 on average) were 58% off, and 86% had the right sign. So rev-vdW-DF2 missed our pass mark (0.2 eV and 25%, with differences under 50% off and 85% right in sign). RPBE met it. Trends between faces are barely tested. No measured case had a halogen, a precursor or a large ligand, or was on Mo or a silicide.", "In all 26 whole reactions that were checked against tabulated enthalpies (of metal halides, carbonyls and RuO₄), all four methods put the way from the gaseous precursor to the film too far uphill, by a mean 1.6 to 1.9 eV a molecule (47% to 57% of the mean size). Their spread doesn't show this error, and how it's shared among the steps is unknown.", "A random 162 steps were searched again on PET-MAD alone, about three times as hard and from another seed. In rev-vdW-DF2 its top was over 0.1 eV lower (about 14% of a typical barrier) in 24, and that much higher in 11. Only 10 of the lower ones were converged saddles that lead to the products, and those were at most 0.5 eV lower.", "As a test of the program alone, VASP made r²SCAN+rVV10 single points on the same structures for 1099 steps of smaller fragments without spin. Its barriers differed from our DFT code's by a mean 0.004 eV (0.6% of their mean size), and by at most 0.03."], "outcome": "On the lowest proposed path DFT couldn't converge this step's saddle, so the barrier is only an estimate, which may be too high or too low. The top is no stationary point: DFT relaxed it with its reacting coordinates held where PET-MAD's path was highest, and with springs on any other bond within the adsorbate that was about to part. Its distances from the slab were held too, as a first relaxation slid away from that point or was otherwise unsound. ", "reaction_energy_eV": {"rev-vdW-DF2": -2.74, "r²SCAN+rVV10": -2.92, "optB88-vdW": -2.84, "RPBE": -2.55, "range": "0.37 eV, 13% of their mean size (0.18 eV without RPBE)", "signs": "agree"}, "in_rev-vdW-DF2": {"apart": {"Ru(C6H6)(tmm)*": "C to 1 Ru (×3)", "Ru(C6H6)*": "Ru to 3 Ru", "tmm*": "C to 1 Ru (×3)"}, "at_the_top": {"bonds_to_the_slab_Å": {"C6–Ru(s)": [2.21], "C12–Ru(s)": [2.19, 2.34, 2.43], "H13–Ru(s)": [1.89], "C14–Ru(s)": [2.31], "C16–Ru(s)": [2.45], "C18–Ru(s)": [2.21], "C20–Ru(s)": [2.52], "C22–Ru(s)": [2.19]}, "own_bonds_Å": {"Ru1–C2": 2.13, "Ru1–C5": 2.24, "C2–C5": 1.44, "C5–C6": 1.51, "Ru1–C9": 2.26, "C5–C9": 1.43, "Ru1–C12": 2.02, "C12–H13": 1.18, "Ru1–C14": 2.3, "C12–C14": 1.51, "C14–C16": 1.47, "C16–C18": 1.42, "C18–C20": 1.45, "Ru1–C22": 2.02, "C12–C22": 1.66, "C20–C22": 1.46}, "bader_charge_e": -0.55, "bader_charges_e": {"Ru1": 0.56, "C2": -0.15, "C5": -0.03, "C6": -0.21, "C9": -0.15, "C12": -0.3, "C14": -0.24, "C16": -0.1, "C18": -0.1, "C20": -0.14, "C22": -0.19}, "work_function_eV": {"clean": 5.29, "with_it": 4.17}, "d_band_centre_of_the_bonded_atoms_when_clean_eV": -1.46, "largest_move_of_a_slab_atom_Å": 0.12, "wavenumbers_cm-1": "21i 48 61 70 118 140 162 196 241 256 271 285 286 355 392 404 454 460 474 497 524 548 570 574 618 663 678 684 710 766 782 789 824 851 891 901 910 913 942 960 981 1000 1034 1062 1085 1114 1143 1180 1265 1279 1299 1319 1352 1365 1404 1419 1432 2120 2821 2887 2932 2957 2966 2978 3033 3057 3060 3066 3075"}}, "notes": ["Ru(C6H6)(tmm)* is taken as it lands from the gas, with no full bond from its Ru to the slab. A form with one may be much lower, and may be the one in which it lands on another face.", "Whatever has over nine atoms other than H is in a wider cell than the rest. Each energy is taken against its own cell's clean slab.", "Another path has a saddle in rev-vdW-DF2, at +1.15 eV from this top.", "In RPBE the reactant lies above the free molecule at this structure, so that method's rates here mean little."], "run_times": ["a search for a fragment's poses with the learned potential PET-MAD (123 atoms): 1,322 s on 16 vCPUs (AMD EPYC).", "a search for a step's saddles with the learned potential PET-MAD (123 atoms): 7,081 s on 16 vCPUs (AMD EPYC).", "rev-vdW-DF2 search for a saddle and its ends in our DFT code, with the learned potential PET-MAD choosing the steps, 2 runs (123 atoms): 3,503 to 18,176 s each on 16 vCPUs (AMD EPYC, Intel Xeon).", "rev-vdW-DF2 relaxation of a slab in our DFT code (100 atoms): 82 s on 16 vCPUs (AMD EPYC).", "rev-vdW-DF2 single point on a slab in our DFT code, with a search for lower electronic states, 2 runs (100 atoms): 47 to 779 s each on 16 vCPUs (AMD EPYC).", "r²SCAN+rVV10 single point on a slab in our DFT code, with a search for lower electronic states, 2 runs (100 to 123 atoms): 266 to 550 s each on 16 vCPUs (AMD EPYC, Intel Xeon).", "optB88-vdW single point on a slab in our DFT code, with a search for lower electronic states, 2 runs (100 to 123 atoms): 78 to 136 s each on 16 vCPUs (AMD EPYC).", "RPBE single point on a slab in our DFT code, with a search for lower electronic states, 2 runs (100 to 123 atoms): 54 to 105 s each on 16 vCPUs (AMD EPYC).", "searches for saddles and their ends with a learned potential, and not DFT (123 atoms): 30 s on one shared H100.", "rev-vdW-DF2 relaxation of a held top in our DFT code, with the learned potential PET-MAD choosing the steps (123 atoms): 403 s on 16 vCPUs (AMD EPYC).", "a run of our DFT code that needed more memory (123 atoms): 748 s on 16 vCPUs (AMD EPYC).", "rev-vdW-DF2 single point on a slab in our DFT code, with a search for lower electronic states (123 atoms): 731 s on 32 vCPUs (Intel Xeon).", "rev-vdW-DF2 force constants of an adsorbate by finite differences in our DFT code, 4 runs (123 atoms): 1,322 to 2,669 s each on 16 vCPUs (AMD EPYC, Intel Xeon)."]}